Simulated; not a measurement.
{"formula": "CsAsOF4", "space_group": "P2_1/c", "property": "orbital make-up of the electronic states", "method": {"name": "r²SCAN, with Löwdin's projections of the states", "program": "our DFT code", "known_error": "In our tests on 61 crystals, our DFT code and VASP agreed within 0.05 eV on a centre and 1 point on a share nine times in ten, but another choice of orbitals often changes a share by 10 to 60% of itself, and typically moves a centre by 0.1 eV, or by 0.3 for an early metal's d and 0.7 for a metal's p."}, "notes": ["Our DFT code projects the states on free atoms' orbitals, made orthogonal by Löwdin's method, and our own script averages over energy, so counts and shares are approximate.", "A shell's centre is the mean energy of the middle 80% of its filled states, over all its element's atoms, and its marks are the means around their 10% and 90% points. Its count includes its share of the bonds, so a formally empty shell has one too.", "What a shell has below the lowest energy that is counted, as in the 2s bands of N, O and F, is left out, so its count can be short.", "Energies are from the valence-band top, and states are counted down to −12 eV, or −17 for Cs 5p and As 4s. A shell may have gaps between its marks, so its centre is a mean and needn't be a level. Weight in a distant band can pull a mark far out, and the centre too.", "The shares of the highest filled and the lowest empty state are means over any states that are degenerate with them. Those within 0.3 eV can differ, since a flatter band nearby can outweigh that state.", "The rest of the states lies in shells that aren't named, such as most elements' outer s, or in no orbital, as between the atoms. At the lowest empty state it is so large that the named shells are a poor description. Most metals' empty p shells aren't projected on, so their neighbours' counts and shares take in part of that weight.", "The empty d shell of Cs isn't projected on, so the other atoms' shares take in part of that weight.", "These states are calculated without spin–orbit coupling, which would split Cs 5p.", "The remaining notes are on the crystal's structure and ground state.", "The gap of a halide in r²SCAN is typically 25 to 35% too narrow, by our tests."], "structure": {"cell": {"a": 5.179, "b": 6.489, "c": 14.145, "beta": 96.16}, "sites": [["Cs", "4e", 0.0984, 0.1216, 0.1558], ["As", "4e", 0.4662, 0.609, 0.0779], ["O", "4e", 0.2968, 0.0869, 0.5053], ["F", "4e", 0.2238, 0.6168, 0.1563], ["F", "4e", 0.3009, 0.685, 0.5159], ["F", "4e", 0.3543, 0.2022, 0.854], ["F", "4e", 0.376, 0.5764, 0.8426]], "relaxed_in": "r²SCAN", "starting_structure": "a calculated one from the Materials Project"}, "values": {"filled_shells": {"Cs 5p": {"electrons_per_atom": 6.0, "centre_eV": -4.92, "lower_mark_eV": -5.5, "upper_mark_eV": -3.6}, "As 4s": {"electrons_per_atom": 0.6, "centre_eV": -9.45, "lower_mark_eV": -10.1, "upper_mark_eV": -7.8}, "As 4p": {"electrons_per_atom": 1.0, "centre_eV": -5.43, "lower_mark_eV": -6.1, "upper_mark_eV": -3.7}, "O 2p": {"electrons_per_atom": 4.9, "centre_eV": -1.76, "lower_mark_eV": -6.0, "upper_mark_eV": -0.1}, "F 2p": {"electrons_per_atom": 5.6, "centre_eV": -2.97, "lower_mark_eV": -5.8, "upper_mark_eV": -1.7}}, "shares_within_0.3_eV_of_the_valence_band_top_percent": {"O 2p": 87, "F 2p": 11, "the rest": 2}, "shares_within_0.3_eV_of_the_conduction_band_bottom_percent": {"As 4s": 34, "F 2p": 24, "O 2p": 8, "As 4p": 1, "the rest": 33}, "shares_of_the_highest_filled_state_percent": {"O 2p": 87, "F 2p": 12, "the rest": 2}, "shares_of_the_lowest_empty_state_percent": {"As 4s": 30, "F 2p": 22, "O 2p": 8, "As 4p": 1, "the rest": 41}}, "ground_state": {"method": "r²SCAN", "program": "our DFT code", "energy_above_hull_meV_per_atom": 0, "magnetic_order": "none"}, "notes_on_the_results": {"notes": ["The highest energy at which Cs 5p holds most of the states is −4.65 eV, with no empty range between that and the next filled states."]}, "run_times": {"this_property": ["Our DFT code, r²SCAN single point with density of states (28 atoms, 60 k-points, 396-point k-mesh for the density of states): 61 s on 16 vCPUs (AMD EPYC)."]}}